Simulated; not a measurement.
{"series": "Ions by the loss of NMe2 from SiCl₃₋ₙ(NMe2)ₙ, in the gas", "what_changes": "the number of Cl ligands that NMe2 replaces, n", "about": "These values are gathered from the members' own records, and the series may have further members that aren't given here. A pair of members is compared in the methods that have both. The methods disagree on it if two put it in opposite orders, each by more than any stated margin, and it's otherwise too close to tell if one is within that margin. Signs are counted likewise. A percentage is null where the mean size is within the margin. Agreement between methods doesn't show that they're right.", "quantities": [{"quantity": "the threshold at 0 K of dissociative attachment, with the electron on what is lost, in eV", "methods_and_checks": ["A threshold is the least energy that an electron has to bring for the parts at rest, with no barrier or resonance calculated, and a negative one means that the step gives out energy. Single points in PySCF, in a triple-zeta basis with diffuse functions (quadruple zeta for CCSD(T)), on ωB97X-D3(BJ) structures, with a shared spin–orbit shift and, unless the value is vertical, zero-point energy. A member may never have been made. Each ion has the lowest form that any start reached. Other isomers weren't searched for, and may lie lower. Thresholds of attachment aren't checked against measurements."], "members": [{"member": "e⁻ + SiCl2(NMe2) → SiCl2 + NMe2⁻", "ωB97M-V": 1.64, "PBE0-D3(BJ)": 1.92, "r²SCAN-D4": 1.93, "B2GP-PLYP-D3(BJ)": 1.87, "CCSD(T)": 1.77}, {"member": "e⁻ + SiCl(NMe2)2 → SiCl(NMe2) + NMe2⁻", "ωB97M-V": 1.32, "PBE0-D3(BJ)": 1.58, "r²SCAN-D4": 1.57, "B2GP-PLYP-D3(BJ)": 1.5, "CCSD(T)": 1.43}, {"member": "e⁻ + Si(NMe2)3 → Si(NMe2)2 + NMe2⁻", "ωB97M-V": 1.41, "PBE0-D3(BJ)": 1.64, "r²SCAN-D4": 1.63, "B2GP-PLYP-D3(BJ)": 1.56}], "agreement": {"margin": 0.05, "all methods": {"on_each_member's_sign": {"agree": 3, "disagree": 0}, "on_each_pair's_order": {"agree": 3, "disagree": 0}}, "PBE0-D3(BJ) against ωB97M-V": {"on_each_member's_sign": {"agree": 3, "disagree": 0}, "on_each_pair's_order": {"agree": 3, "disagree": 0}, "mean_difference": 0.257, "mean_absolute_difference_as_percent_of_the_mean_size": 17.6, "mean_absolute_difference_in_changes_between_members_as_percent_of_their_mean_size": 15.6}, "r²SCAN-D4 against ωB97M-V": {"on_each_member's_sign": {"agree": 3, "disagree": 0}, "on_each_pair's_order": {"agree": 3, "disagree": 0}, "mean_difference": 0.253, "mean_absolute_difference_as_percent_of_the_mean_size": 17.4, "mean_absolute_difference_in_changes_between_members_as_percent_of_their_mean_size": 21.9}, "B2GP-PLYP-D3(BJ) against ωB97M-V": {"on_each_member's_sign": {"agree": 3, "disagree": 0}, "on_each_pair's_order": {"agree": 3, "disagree": 0}, "mean_difference": 0.187, "mean_absolute_difference_as_percent_of_the_mean_size": 12.8, "mean_absolute_difference_in_changes_between_members_as_percent_of_their_mean_size": 25.0}, "CCSD(T) against ωB97M-V": {"on_each_member's_sign": {"agree": 2, "disagree": 0}, "on_each_pair's_order": {"agree": 1, "disagree": 0}, "mean_difference": 0.12, "mean_absolute_difference_as_percent_of_the_mean_size": 8.1, "mean_absolute_difference_in_changes_between_members_as_percent_of_their_mean_size": 6.3}}}, {"quantity": "the threshold at 0 K of dissociative ionisation, in eV", "methods_and_checks": ["A threshold is the least energy that an electron has to bring for the parts at rest, with no barrier or resonance calculated, and a negative one means that the step gives out energy. Single points in PySCF, in a triple-zeta basis with diffuse functions (quadruple zeta for CCSD(T)), on ωB97X-D3(BJ) structures, with a shared spin–orbit shift and, unless the value is vertical, zero-point energy. A member may never have been made. Each ion has the lowest form that any start reached. Other isomers weren't searched for, and may lie lower. The check that follows covers only the members that are marked as within it. On 16 measured thresholds of dissociative ionisation (of halomethanes, three hydrides and three carbonyls), ωB97M-V is off by a mean of 0.25 eV (2.1%), which passes the limit of 3% that was set beforehand, as do its trends."], "members": [{"member": "e⁻ + SiCl2(NMe2) → SiCl2⁺ + NMe2 + 2 e⁻", "ωB97M-V": 11.74, "PBE0-D3(BJ)": 11.78, "r²SCAN-D4": 11.66, "B2GP-PLYP-D3(BJ)": 11.84, "CCSD(T)": 11.91}, {"member": "e⁻ + SiCl(NMe2)2 → SiCl(NMe2)⁺ + NMe2 + 2 e⁻", "ωB97M-V": 10.43, "PBE0-D3(BJ)": 10.42, "r²SCAN-D4": 10.28, "B2GP-PLYP-D3(BJ)": 10.43, "CCSD(T)": 10.55}, {"member": "e⁻ + Si(NMe2)3 → Si(NMe2)2⁺ + NMe2 + 2 e⁻", "ωB97M-V": 9.44, "PBE0-D3(BJ)": 9.38, "r²SCAN-D4": 9.26, "B2GP-PLYP-D3(BJ)": 9.4}], "agreement": {"margin": 0.05, "all methods": {"on_each_member's_sign": {"agree": 3, "disagree": 0}, "on_each_pair's_order": {"agree": 3, "disagree": 0}}, "PBE0-D3(BJ) against ωB97M-V": {"on_each_member's_sign": {"agree": 3, "disagree": 0}, "on_each_pair's_order": {"agree": 3, "disagree": 0}, "mean_difference": -0.01, "mean_absolute_difference_as_percent_of_the_mean_size": 0.3, "mean_absolute_difference_in_changes_between_members_as_percent_of_their_mean_size": 4.3}, "r²SCAN-D4 against ωB97M-V": {"on_each_member's_sign": {"agree": 3, "disagree": 0}, "on_each_pair's_order": {"agree": 3, "disagree": 0}, "mean_difference": -0.137, "mean_absolute_difference_as_percent_of_the_mean_size": 1.3, "mean_absolute_difference_in_changes_between_members_as_percent_of_their_mean_size": 4.3}, "B2GP-PLYP-D3(BJ) against ωB97M-V": {"on_each_member's_sign": {"agree": 3, "disagree": 0}, "on_each_pair's_order": {"agree": 3, "disagree": 0}, "mean_difference": 0.02, "mean_absolute_difference_as_percent_of_the_mean_size": 0.4, "mean_absolute_difference_in_changes_between_members_as_percent_of_their_mean_size": 6.1}, "CCSD(T) against ωB97M-V": {"on_each_member's_sign": {"agree": 2, "disagree": 0}, "on_each_pair's_order": {"agree": 1, "disagree": 0}, "mean_difference": 0.145, "mean_absolute_difference_as_percent_of_the_mean_size": 1.3, "mean_absolute_difference_in_changes_between_members_as_percent_of_their_mean_size": 3.8}}}, {"quantity": "the threshold at 0 K of dissociative attachment, with the electron on what remains, in eV", "methods_and_checks": ["A threshold is the least energy that an electron has to bring for the parts at rest, with no barrier or resonance calculated, and a negative one means that the step gives out energy. Single points in PySCF, in a triple-zeta basis with diffuse functions (quadruple zeta for CCSD(T)), on ωB97X-D3(BJ) structures, with a shared spin–orbit shift and, unless the value is vertical, zero-point energy. A member may never have been made. Each ion has the lowest form that any start reached. Other isomers weren't searched for, and may lie lower. Thresholds of attachment aren't checked against measurements."], "members": [{"member": "e⁻ + SiCl2(NMe2) → SiCl2⁻ + NMe2", "ωB97M-V": 1.03, "PBE0-D3(BJ)": 1.02, "r²SCAN-D4": 0.99, "B2GP-PLYP-D3(BJ)": 1.17, "CCSD(T)": 1.12}, {"member": "e⁻ + SiCl(NMe2)2 → SiCl(NMe2)⁻ + NMe2", "ωB97M-V": 1.66, "PBE0-D3(BJ)": 1.65, "r²SCAN-D4": 1.6, "B2GP-PLYP-D3(BJ)": 1.78, "CCSD(T)": 1.75}], "agreement": {"margin": 0.05, "all methods": {"on_each_member's_sign": {"agree": 2, "disagree": 0}, "on_each_pair's_order": {"agree": 1, "disagree": 0}}, "PBE0-D3(BJ) against ωB97M-V": {"on_each_member's_sign": {"agree": 2, "disagree": 0}, "on_each_pair's_order": {"agree": 1, "disagree": 0}, "mean_difference": -0.01, "mean_absolute_difference_as_percent_of_the_mean_size": 0.7, "mean_absolute_difference_in_changes_between_members_as_percent_of_their_mean_size": 0.0}, "r²SCAN-D4 against ωB97M-V": {"on_each_member's_sign": {"agree": 2, "disagree": 0}, "on_each_pair's_order": {"agree": 1, "disagree": 0}, "mean_difference": -0.05, "mean_absolute_difference_as_percent_of_the_mean_size": 3.7, "mean_absolute_difference_in_changes_between_members_as_percent_of_their_mean_size": 3.2}, "B2GP-PLYP-D3(BJ) against ωB97M-V": {"on_each_member's_sign": {"agree": 2, "disagree": 0}, "on_each_pair's_order": {"agree": 1, "disagree": 0}, "mean_difference": 0.13, "mean_absolute_difference_as_percent_of_the_mean_size": 9.7, "mean_absolute_difference_in_changes_between_members_as_percent_of_their_mean_size": 3.2}, "CCSD(T) against ωB97M-V": {"on_each_member's_sign": {"agree": 2, "disagree": 0}, "on_each_pair's_order": {"agree": 1, "disagree": 0}, "mean_difference": 0.09, "mean_absolute_difference_as_percent_of_the_mean_size": 6.7, "mean_absolute_difference_in_changes_between_members_as_percent_of_their_mean_size": 0.0}}}]}